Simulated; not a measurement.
{"material": "amorphous Ga₂O₃", "defect": "Ti in place of Ga", "method": "These results are calculated by density functional theory, in the hybrid HSE06 unless a key names another functional. The film is modelled by 6 periodic cells, with no surface, which were chosen from 8 for a low energy and a wide gap. First the learned potential PET-MAD-S 1.6 quenched them from the melt at about 50 K/ps, with springs to keep hot anions from pairing. r²SCAN then aged each by keeping whichever of over 100 local disturbances lowered it, and r²SCAN+rVV10 relaxed it to zero stress. Plain r²SCAN then relaxed its atoms once more. Each site is a random Ga atom of a cell. The film only relaxes about the defect, and isn't melted or annealed with it, so an impurity that was there during growth may be bonded otherwise. Our plane-wave PAW DFT code relaxed each charge at fixed volume and spin, first in r²SCAN (500 eV) from distorted starts and from the neighbouring charges' structures, and then in HSE06 (450 eV) from the best of those, at the k-point (¼, ¼, ¼), with Γ too for the band edges. Spin–orbit coupling and zero-point motion are left out. Charged cells have Kumagai and Oba's correction, and vertical levels that of Gake et al., both in our own code, with the film's dielectric constants from perturbation theory in r²SCAN, at Γ in one to three of its cells.", "known_error": "In our tests, mostly on vacancies, H and main-group guests in oxides and nitrides, a site's thermodynamic level in HSE06 moved by 0.05 eV in VASP at the same structures (root mean square), by 0.2 in a cell four times as large, and by 0.2 with 60% more starts, which moved a mean of six sites by 0.1. Most hardly moved, and a few by 1 eV or more. Those starts moved HSE06's vertical levels by 0.4 eV, and formation energies in both HSE06 and r²SCAN by 0.2, apart from two sites in Si₃N₄. Where we compared them, HSE06's gaps of such cells lay from about 1.5 eV under measured ones (SiO₂ and AlN) to about 1 over (Nb₂O₅), so whether a level near an edge is in a real film's gap isn't settled.", "check_against_measurements": "In HSE06, eleven vertical levels in amorphous oxides were 0.9 eV from measured absorption, photoemission and detrapping energies (root mean square), which misses our bar of 0.6, though an absorption also has the attraction that these leave out. The error in a change was 1.2 eV, against 2.1 for predicting none. HSE06's thermodynamic levels in two silicate glasses failed against redox potentials in melts: under 80% of pairs were in order, and changes were worse than predicting none. A melt compensates each charge and these cells don't, and the errors follow the defect's charge, by about 1 eV for each unit.", "definitions": "A level is the Fermi level at which two relaxed charges are equal in energy, whatever barrier lies between them. A vertical level keeps the atoms of its first charge, and has no attraction between electron and hole. Each method's edges are its own highest filled and lowest empty levels of the same cell with nothing added. They can be tail states, and they and the film's own traps can lie on the miscoordinated atoms that a fast quench leaves. U is the level at which a charge gains an electron less that at which it loses one. It is given only at sites where every carrier is on or beside the defect, and the spin on the Ti changes in both steps with no bond between anions made or broken, so its mean needn't be the difference of the mean levels. A carrier counts as spread if under about half of it lies in a sphere of 15 atoms' volume. So small a cell can't hold a shallow, hydrogen-like state. A state with no unpaired electron is spin-restricted. Each method has its own state of each charge, which is the lowest that it found, except that one with a spread carrier has to be 0.7 eV lower to count, and one with a carrier trapped elsewhere 0.5 eV. Charges that weren't tried can be lower, as the film itself can trap further carriers. A bond is any contact within 0.45 Å of the covalent radii's sum that no third atom bridges at over 80°. Formation energies have the Fermi level at the method's own valence edge, and exchange atoms with ω-Ti and α-Ga. They leave out what the glass itself gained, where undoing the defect shows a gain. If the Ti held all the change, its formal valence would be the charge plus 3. An atom's spin or share is that in its Voronoi cell.", "charges_tried": ["+1", "0", "−1"], "site": "6 of 6", "place_angstrom": [6.8, 9.46, 1.71], "bonds_of_the_Ga_that_was_there_in_r2scan": "O at 1.81, O at 1.82, O at 1.87, O at 1.88 Å", "the_host_cells_atoms_by_number_of_bonds_in_r2scan": {"Ga": {"4": 22, "5": 18, "6": 2}, "O": {"2": 3, "3": 56, "4": 4}}, "structure_before_relaxing_made_from_the_r2scan_host": {"lattice_angstrom": [[10.767, -0.296, 0.068], [-0.297, 10.896, -0.041], [0.068, -0.041, 10.843]], "positions_angstrom": {"Ga1": [1.14, 9.29, 4.59], "Ga2": [8.13, 7.17, 9.25], "Ga3": [4.79, 4.86, 0.23], "Ga4": [2.76, 0.01, 2.78], "Ga5": [1.93, 0.48, 8.75], "Ga6": [10.46, 2.01, 8.88], "Ga7": [9.62, 10.47, 2.36], "Ga8": [2.63, 6.65, 9.75], "Ga9": [4.43, 1.13, 6.6], "Ga10": [5.37, 4.27, 3.19], "Ga11": [-0.05, 8.77, 7.74], "Ga12": [5.37, 4.88, 6.39], "Ga13": [1.69, 6.55, 6.71], "Ga14": [8.33, 4.07, 7.97], "Ga15": [5.57, 1.28, 2.25], "Ga16": [6.08, 7.31, 3.98], "Ga17": [6.95, 11.04, 4.67], "Ga18": [4.02, 10.32, 0.0], "Ga19": [9.45, 6.31, 5.85], "Ga20": [8.25, 4.19, 0.0], "Ga21": [6.28, 8.05, 6.69], "Ga22": [5.65, 3.15, 8.64], "Ga23": [2.65, 7.14, 3.75], "Ga24": [8.39, 2.48, 2.87], "Ga25": [3.41, 2.12, 11.18], "Ga26": [9.33, 2.96, 5.45], "Ga27": [10.01, 5.32, 2.82], "Ga28": [4.48, 9.49, 4.92], "Ga29": [5.53, 7.92, 10.11], "Ga30": [7.33, 6.42, 1.52], "Ga31": [8.85, 9.33, 5.57], "Ga32": [0.51, 1.8, 3.92], "Ga33": [7.67, 0.89, 7.79], "Ga34": [1.18, 8.7, 1.13], "Ga35": [2.63, 3.78, 7.97], "Ga36": [0.85, 4.3, 10.81], "Ga37": [7.45, 1.35, 10.71], "Ga38": [3.2, 9.1, 7.88], "Ga39": [9.34, 10.01, 10.29], "Ga40": [2.76, 3.79, 5.13], "Ga41": [2.18, 4.18, 2.38], "O42": [0.66, 10.89, 3.37], "O43": [6.39, 8.95, 4.95], "O44": [4.17, 9.08, 9.45], "O45": [4.62, 4.16, 4.86], "O46": [1.85, 3.05, 0.83], "O47": [8.11, 0.2, 9.44], "O48": [8.92, 5.49, 1.32], "O49": [6.5, -0.11, 2.95], "O50": [2.04, 2.83, 3.69], "O51": [9.03, 2.27, 7.66], "O52": [2.38, 5.37, 3.85], "O53": [0.07, 2.28, 5.57], "O54": [6.5, 7.65, 8.47], "O55": [3.31, 2.58, 6.48], "O56": [-0.04, 7.01, 7.15], "O57": [5.67, 0.92, 0.41], "O58": [4.03, 4.42, 1.88], "O59": [1.33, 8.23, 2.96], "O60": [5.92, 6.48, 5.75], "O61": [3.74, 1.43, 2.11], "O62": [6.7, 3.9, 7.17], "O63": [8.67, 10.06, 3.92], "O64": [8.17, 10.5, 0.97], "O65": [7.73, 10.59, 6.42], "O66": [5.39, 0.42, 5.21], "O67": [0.04, 0.58, 9.38], "O68": [8.01, 1.86, 4.66], "O69": [8.22, 2.55, 1.02], "O70": [10.43, 9.47, 0.98], "O71": [10.1, 3.4, 10.07], "O72": [6.35, 2.79, 2.83], "O73": [1.39, 9.46, 8.58], "O74": [2.65, 9.86, 1.26], "O75": [4.5, 3.23, 10.19], "O76": [6.45, 5.7, 3.11], "O77": [9.35, 8.56, 9.07], "O78": [8.32, 7.74, 6.36], "O79": [4.35, 6.46, 10.46], "O80": [1.32, 7.36, -0.02], "O81": [1.92, 4.76, 6.51], "O82": [9.19, 4.58, 6.39], "O83": [7.26, 7.95, 2.61], "O84": [0.71, 5.12, 1.68], "O85": [3.22, 0.03, 7.41], "O86": [4.56, 8.86, 6.66], "O87": [2.82, 10.2, 4.4], "O88": [4.4, 4.49, 7.96], "O89": [2.01, 4.9, 9.48], "O90": [1.53, 2.37, 8.52], "O91": [10.02, 1.42, 2.63], "O92": [5.3, 9.14, 0.75], "O93": [4.32, 7.93, 3.7], "O94": [5.84, 1.42, 7.87], "O95": [7.25, 7.6, 0.01], "O96": [9.37, 3.82, 3.69], "O97": [3.19, 0.66, 10.14], "O98": [7.31, 2.98, 9.57], "O99": [10.65, 9.31, 6.05], "O100": [2.78, 7.21, 8.01], "O101": [6.56, 5.01, 0.49], "O102": [8.53, 5.39, 9.23], "O103": [2.04, 7.79, 5.41], "O104": [9.96, 6.56, 4.15], "Ti105": [6.8, 9.46, 1.71]}}, "gap_in_hse06_ev": 3.7, "gap_in_r2scan_ev": 2.48, "levels": [{"charges": "+1/0", "above_valence_edge_in_hse06_ev": 3.79, "below_conduction_edge_in_hse06_ev": -0.09, "notes_on_hse06": ["Here it lies above the conduction edge, so charge 0 is at best metastable."]}, {"charges": "0/−1", "above_valence_edge_in_hse06_ev": null, "below_conduction_edge_in_hse06_ev": null, "notes_on_hse06": ["Here there is no value, as a carrier is spread over the cell at charge −1."]}], "vertical_levels": [{"from_charge": "0", "to_charge": "+1", "above_valence_edge_in_hse06_ev": 2.52, "below_conduction_edge_in_hse06_ev": 1.18}], "states_in_hse06": [{"charge": "+1", "unpaired_electrons": 0, "lowest_of_the_charges_tried_at_fermi_levels": "throughout the gap", "formation_energy_in_r2scan_ev": -5.13, "correction_included_in_hse06_ev": 0.21, "bonds_of_the_added_Ti": "O at 1.78, O at 1.79, O at 1.85, O at 1.88, O at 2.45 Å", "unpaired_electrons_tried_in_either_method": [0], "starts": {"HSE06": 1, "r²SCAN": 6}, "largest_force_ev_per_angstrom": 0.017}, {"charge": "0", "unpaired_electrons": 1, "carriers": "on or beside the defect", "bonds_of_the_added_Ti": "O at 1.87, O at 1.91, O at 1.96, O at 2.00, O at 2.31 Å", "atoms_with_most_spin": [{"atom": "Ti105", "spin": 0.89}], "other_minima": [{"uncorrected_energy_over_this_in_hse06_ev": 0.34, "unpaired_electrons": 1, "carriers": "some spread over the cell"}], "unpaired_electrons_tried_in_either_method": [1], "starts": {"HSE06": 2, "r²SCAN": 8}, "largest_force_ev_per_angstrom": 0.034, "relaxed_positions_of_atoms_that_moved_over_0.15_angstrom": {"O57": [5.76, 0.77, 0.42], "O92": [5.12, 8.99, 0.82], "Ti105": [6.79, 9.42, 1.54]}}, {"charge": "−1", "unpaired_electrons": 2, "carriers": "some spread over the cell", "bonds_of_the_added_Ti": "O at 1.87, O at 1.92, O at 1.96, O at 2.00, O at 2.31 Å", "atoms_with_most_spin": [{"atom": "Ti105", "spin": 0.89}], "other_minima": [{"uncorrected_energy_over_this_in_hse06_ev": 0.35, "unpaired_electrons": 0}], "unpaired_electrons_tried_in_either_method": [0, 2], "starts": {"HSE06": 4, "r²SCAN": 11}, "largest_force_ev_per_angstrom": 0.031, "relaxed_positions_of_atoms_that_moved_over_0.15_angstrom": {"O57": [5.76, 0.76, 0.42], "O92": [5.1, 8.99, 0.83], "Ti105": [6.78, 9.43, 1.53]}}]}